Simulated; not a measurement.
{"material": "amorphous SiO₂/largely crystalline HfO₂ with an oxide layer of 75% Sn and 25% Ge", "family": "dipole layers between amorphous silica and largely crystalline hafnia", "design": {"dopant": "Sn", "codopant": "Ge", "share": 25}, "added_cations_1e14_per_cm2": {"Ge": 1.81, "Sn": 5.44}, "method": "Learned potentials made this structure. NEP89 quenched the two films, and PET-MAD relaxed them, and then, with every mass set to 25 u, melted the middle of the stack at 5000 K, held it at 3200 K for 4.5 ps, cooled it to 1400 K in 9 ps and then to 100 K, and relaxed it. r²SCAN at 500 eV (PAW, Γ point, dipole correction) then relaxed it for up to 12 steps, towards 0.12 eV/Å. Atoms tagged 0 stayed where the potentials put them, and those tagged 2 moved as one body. The undoped stacks' and crystalline oxides' values were calculated beforehand in the DFT code, with the same PAW files. A threshold shift is the vacuum step of a blank, which is the same stack with a layer of HfO₂, less this stack's.", "check_against_measurements": "This method missed its check: for six elements, differences between mean shifts were 0.32 V off, where 0.25 was allowed and predicting no change gives 0.44. That supports a large change's direction, and not its size. The other quantities are unchecked. No measured shift was compared for Ge. No measured shift was compared for Sn.", "limits": "There is no silicon channel, gate metal or fixed charge, and the layer was put at the interface by hand. The potentials have no explicit long-range electrostatics. PET-MAD's energies favour large dipoles more than r²SCAN's do, so it probably exaggerates differences between layers. The slab's free faces can set its gap. The melt's height is fixed by an assumed volume for each oxide, which the added thickness mostly repeats.", "note": "This is one small glass. Its step scatters from glass to glass by 0.6 to 1.2 V, depending on the layer, so only the mean of many is a prediction. A state's shares are as the DFT code divides it among the atoms, and another division would give other shares.", "zero_of_the_shifts": "The blank only adds HfO₂ to HfO₂, which should shift nothing, yet its vacuum step lies 0.26 ± 0.05 V from that of the stack with no layer, for an unknown cause. So the zero of these shifts is unsure by about that much, and those from the blank were mostly more negative than the measured ones.", "threshold_shift_of_all_cells_V": {"mean": 0.03, "standard_error": 0.074, "cells": 123, "mean_from_the_stack_with_no_layer": 0.295}, "r2SCAN": {"vacuum_step_hafnia_less_silica_eV": -2.42, "slab_gap_eV": 2.063, "highest_filled_state_shares": {"Si": 0.04, "O": 0.95, "Hf": 0.0, "Ge": 0.0, "Sn": 0.01}, "lowest_empty_state_shares": {"Si": 0.02, "O": 0.59, "Hf": 0.04, "Ge": 0.04, "Sn": 0.32}, "threshold_shift_V": 0.793, "largest_force_left_eV_per_angstrom": 0.072, "dopants": {"Ge": {"effective_coordination_number": 4.23, "oxygen_bond_angstrom": 1.805, "share_of_its_oxygens_on_Si": 0.22, "share_of_its_oxygens_on_Hf": 0.44}, "Sn": {"effective_coordination_number": 4.73, "oxygen_bond_angstrom": 2.006, "share_of_its_oxygens_on_Si": 0.46, "share_of_its_oxygens_on_Hf": 0.38}}, "Si_O_Si_bridges": 40, "oxygens_on_one_Si": 16, "O_O_bonds": 0}, "structure_from_the_learned_potentials": {"cell_angstrom": [10.5, 10.5, 29.0], "elements": "Si Si O O Si O O Si O Si Si Si O O O O Si Si O O O O Si O O O O O Si O Si O O O O O Si O Si O Si O O O O O O O O O Si O Si Si Si Si O Si O O O O O Si Si O O O O O O Si O O O O O O Hf O O O O O Hf O O Hf O Hf O O Hf O O O Hf Hf O Hf Hf O O Hf O O O O Hf Hf O Hf Hf Hf O O O O Hf O O O O O O O Hf O Hf Hf O O Hf O O O O Hf Hf Hf O Hf O O O Ge Sn O Sn O Sn Sn O O O Sn O O Ge O O O O O Sn O O O", "tags": "100111101110010111010010101001011010100111000111111010001110000100111010112212212112222221111121121222211212222121211112221111112122212121211122111111111111111111111111", "positions_angstrom": [[8.485, 9.078, 17.045], [10.06, 7.42, 6.168], [2.42, 7.739, 7.306], [3.698, 7.999, 9.64], [10.492, 9.591, 11.114], [0.512, 3.402, 9.289], [6.45, 5.497, 10.116], [6.4, 3.985, 6.714], [6.836, 0.989, 10.851], [3.046, 2.75, 10.934], [6.855, 1.244, 12.445], [7.18, 6.887, 5.861], [9.618, 8.591, 7.22], [3.808, 1.896, 12.125], [2.889, 2.609, 8.23], [1.173, 9.615, 10.003], [0.674, 4.208, 12.275], [7.788, 4.81, 9.419], [6.654, 5.325, 5.772], [0.596, 9.86, 12.634], [2.307, 5.9, 5.51], [6.117, 7.909, 5.131], [6.596, 6.405, 11.447], [0.992, 3.598, 6.704], [3.99, 3.731, 9.978], [8.722, 7.001, 5.302], [9.929, 8.082, 10.993], [6.251, 1.048, 8.278], [8.091, 9.01, 7.584], [10.077, 0.898, 19.432], [3.432, 8.661, 8.156], [2.236, 1.451, 10.297], [5.606, 0.443, 13.162], [0.709, 1.144, 8.152], [8.218, 3.69, 10.471], [4.889, 4.062, 7.284], [9.462, 6.536, 10.973], [2.571, 5.163, 7.985], [4.986, 8.916, 5.756], [3.913, 7.499, 12.443], [1.757, 0.352, 9.159], [9.594, 0.377, 10.869], [0.806, 8.001, 5.264], [0.138, 6.085, 6.928], [6.625, 2.439, 6.133], [0.322, 1.541, 16.512], [8.6, 1.602, 8.842], [7.577, 7.77, 16.684], [10.242, 2.916, 12.146], [8.963, 5.992, 9.511], [4.396, 8.28, 11.077], [2.778, 10.134, 8.149], [4.649, 6.618, 13.64], [1.266, 2.675, 8.039], [3.678, 4.028, 8.35], [6.469, 0.862, 6.653], [5.965, 7.861, 11.073], [4.123, 0.369, 12.552], [8.149, 0.541, 13.109], [7.447, 4.266, 7.913], [7.717, 10.283, 6.597], [4.834, 8.659, 7.362], [3.55, 8.438, 5.069], [7.418, 0.651, 9.34], [1.484, 5.181, 6.759], [7.299, 7.582, 7.347], [2.142, 3.842, 11.715], [7.774, 9.556, 9.084], [4.948, 4.42, 19.952], [5.354, 0.035, 5.728], [4.087, 9.859, 11.3], [2.321, 7.546, 5.691], [2.025, 9.932, 18.175], [0.137, 6.506, 18.86], [3.636, 4.388, 23.88], [6.081, 7.883, 23.927], [4.833, 0.676, 19.334], [6.401, 6.131, 22.115], [7.518, 0.883, 22.395], [0.85, 4.443, 13.946], [3.68, 6.128, 21.919], [7.64, 10.072, 18.042], [4.682, 8.142, 18.98], [8.934, 9.63, 21.918], [7.518, 4.382, 22.401], [8.888, 7.883, 23.876], [3.634, 0.884, 23.87], [2.269, 7.88, 22.397], [6.076, 0.878, 23.92], [1.182, 4.629, 18.474], [5.213, 9.765, 16.764], [2.45, 6.224, 18.194], [8.864, 9.834, 19.797], [1.847, 4.38, 16.354], [8.882, 0.885, 23.872], [3.122, 1.185, 16.44], [1.24, 7.868, 17.691], [10.182, 6.13, 23.504], [10.166, 4.128, 19.735], [2.269, 4.382, 22.401], [4.934, 9.628, 23.499], [6.4, 2.633, 22.113], [1.154, 9.631, 22.117], [6.356, 4.313, 18.468], [0.357, 6.84, 16.191], [6.08, 4.378, 23.931], [7.866, 5.753, 18.246], [8.928, 2.636, 21.919], [4.931, 6.129, 23.507], [2.266, 0.883, 22.4], [3.679, 2.639, 21.921], [8.976, 5.998, 19.857], [7.521, 7.88, 22.401], [3.734, 2.613, 19.724], [1.15, 6.13, 22.11], [7.67, 0.84, 20.353], [9.9, 4.38, 17.057], [8.167, 7.878, 20.237], [8.934, 2.506, 19.8], [8.886, 4.388, 23.877], [3.682, 9.628, 21.914], [1.149, 2.631, 22.11], [9.797, 8.818, 18.007], [5.139, 5.918, 17.912], [2.457, 4.456, 20.137], [3.193, 10.095, 13.749], [8.723, 5.9, 16.395], [2.027, 2.596, 18.464], [10.181, 9.63, 23.506], [3.856, 6.23, 19.645], [0.831, 7.878, 23.927], [0.825, 0.883, 23.928], [4.931, 2.631, 23.506], [4.984, 2.807, 18.011], [0.829, 4.379, 23.927], [7.647, 4.342, 20.284], [3.638, 7.882, 23.869], [3.505, 9.68, 19.811], [10.18, 2.631, 23.504], [5.323, 7.659, 16.938], [7.546, 2.532, 18.324], [6.1, 1.106, 17.742], [6.405, 9.629, 22.107], [8.928, 6.133, 21.918], [2.483, 7.902, 20.265], [1.476, 9.057, 13.841], [1.864, 5.957, 15.021], [6.658, 1.469, 15.851], [7.399, 4.045, 14.299], [1.405, 9.516, 15.52], [9.665, 2.34, 10.315], [8.293, 0.897, 14.995], [3.185, 7.916, 16.505], [5.866, 5.806, 12.836], [1.487, 7.36, 13.65], [3.439, 9.852, 15.828], [5.267, 7.458, 14.89], [6.751, 2.817, 12.939], [1.719, 1.129, 17.513], [8.72, 5.486, 14.463], [3.622, 5.54, 14.26], [6.99, 4.629, 16.173], [8.988, 9.742, 15.674], [8.128, 6.516, 11.91], [0.267, 3.32, 15.595], [9.016, 2.738, 14.8], [2.572, 0.935, 20.372], [0.107, 5.579, 11.627]]}, "structure_after_r2SCAN": {"cell_angstrom": [10.5, 10.5, 29.0], "elements": "Si Si O O Si O O Si O Si Si Si O O O O Si Si O O O O Si O O O O O Si O Si O O O O O Si O Si O Si O O O O O O O O O Si O Si Si Si Si O Si O O O O O Si Si O O O O O O Si O O O O O O Hf O O O O O Hf O O Hf O Hf O O Hf O O O Hf Hf O Hf Hf O O Hf O O O O Hf Hf O Hf Hf Hf O O O O Hf O O O O O O O Hf O Hf Hf O O Hf O O O O Hf Hf Hf O Hf O O O Ge Sn O Sn O Sn Sn O O O Sn O O Ge O O O O O Sn O O O", "tags": "100111101110010111010010101001011010100111000111111010001110000100111010112212212112222221111121121222211212222121211112221111112122212121211122111111111111111111111111", "positions_angstrom": [[8.465, 9.273, 16.736], [10.06, 7.42, 6.168], [2.42, 7.739, 7.306], [3.707, 8.012, 9.629], [10.466, 9.653, 11.065], [0.516, 3.421, 9.272], [6.442, 5.567, 10.048], [6.4, 3.985, 6.714], [6.811, 1.033, 10.819], [3.087, 2.778, 10.898], [6.829, 1.354, 12.407], [7.18, 6.887, 5.861], [9.618, 8.591, 7.22], [3.816, 1.951, 12.117], [2.889, 2.609, 8.23], [1.214, 9.655, 10.039], [0.712, 4.287, 12.096], [7.785, 4.857, 9.381], [6.654, 5.325, 5.772], [0.494, 9.948, 12.606], [2.307, 5.9, 5.51], [6.117, 7.909, 5.131], [6.631, 6.493, 11.352], [0.992, 3.598, 6.704], [4.054, 3.735, 9.946], [8.722, 7.001, 5.302], [9.915, 8.149, 10.904], [6.251, 1.048, 8.278], [8.091, 9.01, 7.584], [10.221, 1.162, 18.822], [3.432, 8.661, 8.156], [2.258, 1.48, 10.286], [5.62, 0.489, 13.132], [0.709, 1.144, 8.152], [8.238, 3.783, 10.477], [4.889, 4.062, 7.284], [9.485, 6.602, 10.838], [2.571, 5.163, 7.985], [4.986, 8.916, 5.756], [3.938, 7.463, 12.328], [1.774, 0.372, 9.157], [9.57, 0.424, 10.777], [0.806, 8.001, 5.264], [0.138, 6.085, 6.928], [6.625, 2.439, 6.133], [-0.064, 1.712, 16.205], [8.567, 1.666, 8.807], [7.55, 7.971, 16.437], [10.317, 2.969, 12.053], [8.95, 6.047, 9.399], [4.418, 8.328, 11.035], [2.778, 10.134, 8.149], [4.702, 6.691, 13.547], [1.266, 2.675, 8.039], [3.678, 4.028, 8.35], [6.469, 0.862, 6.653], [6.001, 7.953, 11.039], [4.133, 0.427, 12.539], [8.198, 0.801, 13.025], [7.447, 4.266, 7.913], [7.717, 10.283, 6.597], [4.834, 8.659, 7.362], [3.55, 8.438, 5.069], [7.425, 0.674, 9.332], [1.484, 5.181, 6.759], [7.299, 7.582, 7.347], [2.202, 3.923, 11.621], [7.791, 9.577, 9.081], [4.933, 4.646, 19.552], [5.354, 0.035, 5.728], [4.075, 9.886, 11.315], [2.321, 7.546, 5.691], [1.937, 10.088, 17.968], [0.107, 6.775, 18.558], [3.67, 4.638, 23.534], [6.115, 8.133, 23.582], [4.864, 0.969, 19.133], [6.435, 6.381, 21.77], [7.552, 1.133, 22.05], [0.87, 4.603, 13.747], [3.714, 6.378, 21.574], [7.637, 10.26, 17.766], [4.761, 8.393, 18.767], [8.969, 9.88, 21.573], [7.552, 4.632, 22.056], [8.923, 8.133, 23.531], [3.669, 1.134, 23.525], [2.303, 8.13, 22.052], [6.11, 1.128, 23.575], [1.159, 4.891, 18.197], [5.03, 10.161, 16.591], [2.444, 6.451, 17.871], [8.926, 10.018, 19.44], [1.821, 4.528, 16.144], [8.916, 1.135, 23.526], [2.525, 1.502, 16.343], [1.237, 8.087, 17.345], [10.217, 6.38, 23.159], [10.159, 4.427, 19.5], [2.304, 4.632, 22.056], [4.968, 9.879, 23.153], [6.434, 2.883, 21.768], [1.189, 9.881, 21.772], [6.291, 4.561, 18.024], [0.344, 6.956, 15.901], [6.114, 4.628, 23.585], [7.832, 5.968, 17.942], [8.962, 2.886, 21.574], [4.966, 6.379, 23.161], [2.3, 1.133, 22.054], [3.713, 2.889, 21.575], [8.964, 6.238, 19.52], [7.555, 8.13, 22.055], [3.678, 2.843, 19.342], [1.184, 6.38, 21.764], [7.86, 1.098, 19.995], [9.861, 4.566, 16.837], [8.178, 8.158, 19.891], [8.904, 2.852, 19.449], [8.921, 4.638, 23.531], [3.716, 9.878, 21.569], [1.183, 2.881, 21.764], [9.789, 9.048, 17.698], [5.107, 6.221, 17.563], [2.472, 4.733, 19.832], [3.117, 10.242, 13.732], [8.731, 6.124, 16.106], [1.784, 2.872, 18.283], [10.216, 9.88, 23.161], [3.859, 6.476, 19.312], [0.865, 8.129, 23.581], [0.859, 1.133, 23.583], [4.965, 2.881, 23.16], [4.916, 2.997, 17.62], [0.864, 4.629, 23.582], [7.66, 4.546, 19.952], [3.672, 8.132, 23.524], [3.539, 9.917, 19.485], [10.214, 2.882, 23.158], [5.306, 7.994, 16.68], [7.519, 2.811, 18.022], [6.113, 1.336, 17.46], [6.439, 9.88, 21.762], [8.962, 6.383, 21.573], [2.51, 8.139, 19.946], [1.463, 9.168, 13.751], [1.892, 6.06, 14.79], [6.832, 1.601, 15.656], [7.341, 4.295, 13.98], [1.235, 9.562, 15.436], [9.639, 2.386, 10.267], [8.566, 1.191, 14.885], [3.204, 8.241, 16.331], [5.948, 5.854, 12.778], [1.597, 7.493, 13.462], [3.163, 10.246, 15.861], [5.318, 7.628, 14.701], [6.59, 2.942, 12.81], [1.165, 1.313, 17.594], [8.693, 5.708, 14.217], [3.711, 5.62, 14.227], [6.944, 4.839, 15.876], [8.943, 9.852, 15.342], [8.164, 6.565, 11.792], [0.237, 3.513, 15.376], [9.001, 3.083, 14.486], [2.541, 1.165, 20.016], [0.154, 5.65, 11.439]]}, "run_times": ["melt and quench of 2 cells with the learned potential PET-MAD, 64 runs (168 atoms): 3,478 to 8,667 s each on 4 vCPUs (AMD EPYC).", "r²SCAN relaxation, 128 runs (168 atoms): 98 to 833 s each on 16 vCPUs (AMD EPYC, Intel Xeon).", "HSE06 single point, 4 runs (168 atoms): 520 to 907 s each on 16 vCPUs (AMD EPYC, Intel Xeon)."]}